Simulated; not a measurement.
{"formula": "MgTiB4", "space_group": "Immm", "property": "relaxed structure and formation energy", "method": {"name": "r²SCAN", "program": "dft", "known_error": "On alloys and other crystals with few anions or none in our tests, it missed measured formation enthalpies by 0.05 eV per atom and volumes by 1.5% on average. Its competing phases and elements may have used any of our builds. Put on one zero, their energies agreed within 0.13 meV per atom in nine of ten, but about one magnetic run in fifty ended in another state."}, "notes": ["A learned potential took the relaxation's first steps, and DFT finished it. No distortion of lower symmetry was looked for, except any that an order of spins or orbitals brings, so the crystal may be unstable against one.", "The hull is built from a list of measured and predicted phases of these elements, in the same method. Most of those were relaxed by a learned potential and then loosely by DFT, which in a few left the potential's cell as it was.", "In our tests the cohesive energies of 22 transition metals missed by 0.4 eV per atom on average, and a compound carries its elements' errors in proportion.", "The states at the Fermi level are averaged over about 0.1 eV.", "The formation energy is relative to hcp Mg, ω-Ti (lower in r²SCAN than its usual form) and α-rhombohedral B."], "caution": "Some of these results are doubtful; see the notes after them.", "structure": {"cell": {"a": 3.041, "b": 5.275, "c": 6.708}, "sites": [["Mg", "2a", 0, 0, 0], ["Ti", "2c", 0.5, 0.5, 0], ["B", "8l", 0, 0.3329, 0.2454]], "relaxed_in": "r²SCAN", "before_relaxation": {"source": "a calculated one from the Open Quantum Materials Database", "space_group": "Immm", "cell": {"a": 3.042, "b": 5.268, "c": 6.711}, "sites": [["Mg", "2a", 0, 0, 0], ["Ti", "2c", 0.5, 0.5, 0], ["B", "8l", 0, 0.333, 0.2455]]}}, "values": {"formation_energy_eV_per_atom": -0.575, "energy_above_hull_meV_per_atom": 74, "cohesive_energy_eV_per_atom": 5.77, "band_gap_eV": 0.0, "states_at_fermi_level_per_eV_per_atom": 0.24, "unenhanced_sommerfeld_coefficient_mJ_per_K2_per_mol_of_atoms": 0.56, "density_g_per_cm3": 3.56, "volume_Å3_per_atom": 8.97, "magnetic_order": "none", "dimensions_of_bonding": 3, "is_polar": false, "nearest_neighbours_Å": {"B–B": 1.76, "Mg–B": 2.41, "Ti–B": 2.41}, "neighbours": {"Mg": "12 B (4 at 2.41 and 8 at 2.45 Å)", "Ti": "12 B (8 at 2.41 and 4 at 2.45 Å), 2 Ti at 3.04 Å and 4 Mg at 3.04 Å", "B": "3 B at 1.76 Å, 3 Mg (1 at 2.41 and 2 at 2.45 Å) and 3 Ti (2 at 2.41 and 1 at 2.45 Å)"}, "shortest_distances_of_other_pairs_Å": {"Mg–Mg": 3.04}, "lowest_mixture_of_other_formulas": [{"formula": "MgB2", "space_group": "P6/mmm", "share_of_atoms": 0.5, "formation_energy_eV_per_atom": -0.182, "structure_is_from": "the Materials Project"}, {"formula": "TiB2", "space_group": "P6/mmm", "share_of_atoms": 0.5, "formation_energy_eV_per_atom": -1.115, "structure_is_from": "the Materials Project"}], "energy_above_that_mixture_meV_per_atom": 74}, "notes_on_the_results": {"notes": ["Another structure of this formula, one from OQMD in space group P6/mmm, lies 50 meV per atom below the crystal. That structure has a formation energy of −0.625 eV per atom and 9.1 Å³ per atom, and is listed with 6 atoms in its primitive cell. On its own mesh of k-points, that structure's gap is zero in r²SCAN.", "No lower state came from starting with parallel or opposed spins.", "Its electrons could fill whole bands, but these overlap the next by at least 1.38 eV."]}, "run_times": {"relaxation_and_ground_state": ["The learned potential PET-MAD, first guess at the structure, which DFT may not use (6 atoms): 8 s on 4 vCPUs (AMD EPYC).", "r²SCAN single point, 7 runs: from 2 s (6 atoms, 576 k-points, light settings) to 6 s (12 atoms, 288 k-points, spin-polarised, light settings) on 4 vCPUs (AMD EPYC), summing to 27 s.", "r²SCAN single point, 3 runs (12 atoms, spin-polarised, light settings): from 3 s (288 k-points) to 5 s (320 k-points) on 16 vCPUs, summing to 12 s.", "r²SCAN relaxation (6 atoms, 720 k-points, 7 steps): 6 s on 4 vCPUs (AMD EPYC).", "r²SCAN single point with band energies (6 atoms, 864 k-points, bands at 645 k-points): 4 s on 16 vCPUs (Intel Xeon).", "Together these used 7.0 vCPU-minutes."]}}